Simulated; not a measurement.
{"formula": "ScTaGe", "space_group": "P4/nmm", "property": "magnetic ground state among collinear orders", "method": {"name": "r²SCAN", "program": "dft", "known_error": "On metals with no moment on V to Ni or in an f shell in our tests, it told rightly whether a magnet has a net moment or is an antiferromagnet in 4 of 7, gave moments to 7 of 18 that have no magnetic order, and made weak magnets' moments several times too large. Its competing phases and elements may have used one too. Put on one zero, their energies agreed within 0.13 meV per atom in nine of ten, but about one magnetic run in fifty ended in another state."}, "notes": ["The moments are spins alone, and a site's is that within a sphere whose radius is about 0.4 of its atom's shortest bond.", "The values with spin–orbit coupling rest on a further run, with no atom moved and the spins started along c. All the others leave it out.", "The polarisation is averaged over about 0.1 eV.", "r²SCAN can give a metal moments that are too large, or that the real one lacks, and can choose the wrong order."], "caution": "Some of these results are doubtful; see the notes after them.", "structure": {"origin_choice": 2, "cell": {"a": 3.913, "c": 7.422}, "sites": [["Sc", "2c", 0.25, 0.25, 0.3514], ["Ta", "2a", 0.75, 0.25, 0], ["Ge", "2c", 0.25, 0.25, 0.7367]], "relaxed_in": "r²SCAN", "starting_structure": "a calculated one from the Open Quantum Materials Database"}, "values": {"magnetic_order": "ferromagnetic", "kind_of_order_is_decided_in_this_method": true, "net_moment_μB_per_formula_unit": 0.57, "magnetisation_T": 0.12, "site_moments_μB": {"Sc": 0.25, "Ta": 0.07}, "spin_polarisation_at_fermi_level_percent": 24, "with_spin_orbit": {"sizes_of_spin_moments_μB": {"Sc": 0.26}, "net_spin_moment_μB_per_formula_unit": 0.59}, "without_it_on_the_same_k_points": {"sizes_of_spin_moments_μB": {"Sc": 0.26}, "net_spin_moment_μB_per_formula_unit": 0.59}, "list_of_orders": [{"order": "parallel spins", "energy_meV_per_magnetic_atom": 0}, {"order": "spins opposed in all of the Sc–Sc pairs at 5.91 Å and none at 6.57 Å", "energy_meV_per_magnetic_atom": 2.8}, {"order": "spins opposed in all of the Sc–Sc pairs at 5.91 Å and half at 6.57 Å (0.2 μB on only half of the Sc)", "energy_meV_per_magnetic_atom": 15.0}, {"order": "no moments", "energy_meV_per_magnetic_atom": 33}]}, "ground_state": {"method": "r²SCAN", "program": "dft", "energy_above_hull_meV_per_atom": 0}, "notes_on_the_results": {"notes": ["By their coarse meshes of k-points, the list's energies can be several meV off.", "This is the lowest state found from ten collinear starts. The list's distances and energies, per Sc, are from rougher runs with fewer k-points, on the structure relaxed from parallel spins. With the full k-points, and relaxed only where that promised a gain, the best other state lies 6.5 meV per Sc higher."]}}